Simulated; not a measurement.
{"material": "amorphous Si₇₀Al₃₀ oxynitride with 15% N", "nominal_atomic_percent": {"Al": 11.03, "N": 9.49, "O": 53.76, "Si": 25.73}, "how_its_cells_were_made": "The learned potential PET-MAD-S 1.6 cooled 6 melts of about 99 atoms (starting temperature 4000 to 4400 K) at 88 to 98 K/ps, with its pressure corrected to DFT's, to 45% of their starting temperature, and then to 300 K in a few ps. VASP, in r²SCAN+rVV10 without spin, then relaxed each glass's atoms and volume at 0 K. Springs kept the hot anions from pairing. So fast a quench leaves more disorder than a real glass has, and the composition may really crystallise or unmix.", "cell": "Number 2 of 6. One cell's values scatter about the glass's.", "atoms_in_the_cell": {"Al": 11, "N": 9, "O": 53, "Si": 25}, "structure": {"method": "A learned potential's quench, last relaxed in r²SCAN+rVV10 by our DFT code.", "cubic_cell_side_angstrom": 10.895, "positions_angstrom": {"Al": [[10.54, 8.84, 6.9], [4.84, 0.31, 8.98], [4.22, 4.27, 2.48], [6.43, 4.6, 6.37], [9.5, 4.56, 5.84], [6.73, 3.06, 1.03], [2.96, 9.04, 1.22], [9.88, 9.99, 4.08], [4.72, 7.43, 2.14], [7.18, 6.02, 2.26], [2.18, 1.61, 7.6]], "N": [[3.19, 0.17, 8.16], [9.79, 7.43, 7.83], [4.7, 8.0, 4.02], [7.23, 1.65, 3.46], [5.25, 5.77, 2.78], [2.78, 9.88, 5.58], [8.09, 1.81, 0.94], [6.74, 3.2, 5.3], [10.0, 6.13, 5.04]], "O": [[5.0, 0.92, 4.82], [4.82, 0.69, 10.73], [10.29, 3.71, 7.14], [9.56, 10.11, 6.03], [4.72, 8.98, 1.06], [1.26, 6.66, 8.86], [8.74, 6.39, 1.63], [8.02, 5.36, 6.87], [1.04, 9.45, 8.01], [9.38, 2.89, 9.59], [7.28, 0.54, 6.06], [8.11, 9.96, 8.16], [0.48, 0.08, 10.11], [2.95, 7.25, 1.59], [1.66, 6.13, 6.28], [4.16, 3.36, 9.53], [4.88, 3.04, 1.2], [0.53, 8.31, 5.53], [9.23, 8.43, 3.72], [8.01, 7.81, 5.97], [3.45, 5.6, 8.12], [6.71, 3.72, 10.3], [7.13, 9.12, 10.47], [0.56, 10.6, 4.09], [0.48, 6.12, 1.36], [9.14, 3.68, 4.36], [9.25, 0.05, 2.8], [0.01, 2.07, 0.62], [7.32, 6.51, 4.01], [1.56, 6.63, 3.72], [2.79, 9.52, 2.9], [7.23, 4.12, 2.44], [2.99, 3.09, 7.18], [3.93, 1.02, 2.32], [2.31, 9.28, 10.57], [9.39, 1.28, 7.6], [10.74, 8.44, 10.11], [7.1, 7.49, 8.39], [5.55, 4.1, 7.81], [5.51, 9.67, 8.53], [9.89, 5.95, 10.14], [3.11, 8.1, 7.55], [9.56, 4.1, 1.01], [5.97, 1.63, 8.57], [6.5, 7.63, 1.66], [0.87, 2.21, 8.87], [2.46, 1.46, 4.38], [2.62, 4.73, 2.07], [2.51, 1.78, 0.17], [5.4, 5.84, 5.73], [6.85, 10.37, 1.87], [1.1, 0.9, 6.45], [4.26, 3.23, 3.83]], "Si": [[7.93, 0.68, 2.22], [8.24, 6.98, 7.34], [8.52, 0.09, 6.98], [3.45, 9.06, 4.27], [9.42, 2.65, 0.32], [1.63, 0.28, 5.07], [2.72, 9.67, 7.32], [6.5, 1.52, 5.01], [1.05, 1.54, 10.45], [6.38, 9.13, 0.99], [5.56, 6.54, 4.32], [7.69, 3.26, 3.84], [6.93, 9.06, 8.86], [10.61, 7.05, 9.24], [0.69, 6.77, 5.1], [4.01, 1.62, 0.82], [8.75, 7.23, 4.62], [3.93, 1.68, 3.82], [10.15, 2.56, 8.23], [1.85, 6.12, 2.2], [2.34, 6.66, 7.66], [3.84, 4.07, 8.08], [9.9, 5.66, 0.85], [0.97, 9.51, 9.74], [5.77, 3.08, 9.18]]}}, "density": {"method": "The volume that VASP's r²SCAN+rVV10 gave after the learned potential's quench.", "known_error": "It was 4% from the measured density (root mean square) in 45 oxide glasses and dense films.", "g_per_cm3": 2.53}, "thermal_conductivity": {"method": "Calculated by the harmonic theory of Allen and Feldman, in r²SCAN+rVV10 without spin, by our plane-wave PAW DFT code. That relaxed the cell's atoms again at its volume, to 0.003 eV/Å, and found its force constants by perturbation theory, at 500 eV and Γ. They were interpolated to 4×4×4 wavevectors, with the long-ranged forces of the Born charges. A mode's diffusivity sums its couplings to the others by the heat flux, and we gave that sum's delta function a Gaussian's standard deviation of 1.6 meV, which is four spacings of the lower half of the modes. The modes have Bose–Einstein statistics, and the structure is frozen at every temperature. Anharmonicity, the long free paths of sound waves, any electrons' heat and a film's interfaces are left out.", "known_error": "It usually reads low, and it failed its check on films. For about 55 bulk oxide glasses at room temperature, it gave a median 0.8 of the measured value, and 0.65 to 1.1 for eight in ten. About a quarter of those were measured as diffusivities, which we multiplied by our own heat capacities. For 19 oxide and nitride films the median was 0.8 too, but that range was 0.5 to 1.6, and it predicted the changes between one laboratory's films no better than assuming none. In–Zn and In–Ga–Zn oxides read 0.45 to 0.75, and no oxide of Hf or Zr could be checked. Other temperatures are nearly unchecked, and the cold values can be much lower still, as Si₃N₄'s was at 100 K.", "at_300_k_w_per_m_k": 0.978, "along_x_y_and_z_at_300_k_w_per_m_k": [0.989, 0.972, 0.972], "by_temperature_w_per_m_k": {"100 K": 0.435, "150 K": 0.64, "200 K": 0.788, "250 K": 0.896, "300 K": 0.978, "400 K": 1.09, "500 K": 1.16, "600 K": 1.2}}, "dielectric_response": {"method": "Perturbation theory in r²SCAN+rVV10 by our DFT code, on a shifted 2×2×2 mesh, with the ions' part from the harmonic modes at Γ. One soft mode can dominate that part in a cell.", "known_error": "These weren't themselves checked against measurements. In 356 oxide cells both constants were a median 2% above those of a method in VASP, whose static constant erred by about 25% against measured oxides. That one was 1.6 to 1.8 times too high for five of nine films with much La or Zr, and only 0.4 to 0.6 of the four highest measured constants, those of Nb₂O₅, SrTa₂O₆, LaLuO₃ and a bismuth borate.", "electronic_dielectric_constant": 2.53, "static_dielectric_constant": 5.06, "mean_born_charges_e": {"Al": 2.66, "N": -2.02, "O": -1.71, "Si": 3.18}}, "run_times": ["r²SCAN+rVV10 relaxation, perturbation theory with a field and Allen–Feldman sums in our DFT code (98 atoms): 351 s on 16 vCPUs (AMD EPYC)."]}